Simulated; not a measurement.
{"fragment": "CN", "formula": "CN", "face": "θ-CuAl₂(101)", "about": "Part of a network of reactions for the thermal atomic layer deposition of CuAl2 on itself. The slab was cut from the crystal at rev-vdW-DF2's lattice (a = 6.044, c = 4.870 Å), and is 6.3 Å thick, with its lowest 42% of atoms held and Al and Cu outermost. In rev-vdW-DF2 its surface energy is 20% above that of the lowest face that was tried, (001), at chemical potentials midway between those of the film's equilibria with its two neighbouring solids. In rev-vdW-DF2's tests of this slab with Cl, CO and an adatom, a finer k-mesh than the energies' moved an energy of adsorption by up to 0.03 eV (2.5%), a wider cell (where the site was the same) by 0.01 eV (1.1%), and more held layers by 0.11 eV (10.4%), where the percentages are of those energies' mean size. By rev-vdW-DF2's static energies this ending would take up more Al even at the film's Al-poor limit, so a lone fragment here binds to a face that would probably be partly covered. The film is taken to be this form of the crystal, though it may grow in another, or be amorphous.", "method": "Plane-wave PAW DFT. rev-vdW-DF2 made the structures and vibrations, from starts that learned potentials proposed, and r²SCAN+rVV10, optB88-vdW and RPBE are single points on those structures. optB88-vdW is close kin to rev-vdW-DF2, so their agreement shows little, and RPBE has no dispersion, so it binds large fragments too weakly. A star marks what is adsorbed. Each fragment is alone in its cell on a clean face, where a film that grows is crowded and rough. Energies are electronic, with no zero-point energy unless they say so. The slab is Al48Cu24, with its lowest 30 atoms held, in a cell of 1.41 nm² by 22.5 Å, with a dipole correction. Its k-mesh is 2×2 shifted for structures and 3×3 shifted for energies, which are extrapolated from a Gaussian smearing of 0.2 eV. Each energy had a search for lower electronic states. rev-vdW-DF2's also tested for a magnet, and the other methods have spin only where it found one. Free molecules and solids were relaxed in rev-vdW-DF2 too, in cells and meshes of their own, and each method has one cutoff for them and the slab. Atoms count as bonded within 1.22 times the sum of their covalent radii plus 0.1 Å, and hollows of different stacking aren't told apart. Wavenumbers are with the slab held still, so by the reduced mass the stretch of a bond to one of its atoms is too low, by up to about half where that atom is much the lighter.", "search": "The learned potential PET-MAD relaxed 40 starts, which were made by docking it at random sites. It then tried 16 changes to the lowest. Another learned potential relaxed 48 more starts. DFT relaxed 5 of the proposed structures.", "known_errors": ["Against 9 binding energies of H, O and small molecules on Ru, Rh and Ir, derived from measurements, the mean absolute error was 0.33 eV (29% of the mean size) in rev-vdW-DF2, 0.49 (43%) in r²SCAN+rVV10, 0.33 (29%) in optB88-vdW and 0.29 (25%) in RPBE. In rev-vdW-DF2, all of them were too strong. RPBE's error is mostly that of NH₃ and two alkanes, which it binds too weakly or not at all. In rev-vdW-DF2, 7 differences between them of over 0.2 eV (0.61 on average) were 25% off, and 100% had the right sign. So rev-vdW-DF2 missed our pass mark (0.2 eV and 25%, with differences under 50% off and 85% right in sign). Trends between faces are barely tested. No measured case had a halogen, a precursor or a large ligand, or was on Mo or a compound.", "A random 75 early fragments were searched again, about three times as hard and from another seed. In rev-vdW-DF2 that found a state over 0.1 eV lower (3% of a mean formation energy) in 6 of them, by at most 0.8 eV. The larger ones among them had had about 50 to 65 starts on PET-MAD, where later ones have 112."], "formation_energy_eV": {"reaction": "CH4(g) + NH3(g) → CN* + 3.5 H2(g)", "rev-vdW-DF2": 2.38, "r²SCAN+rVV10": 2.56, "optB88-vdW": 2.24, "RPBE": 2.8, "range": "0.56 eV, 22% of their mean size (0.32 eV without RPBE)", "signs": "agree"}, "in_rev-vdW-DF2": {"bonded": "C to 1 Al and 1 Cu; N to 1 Al", "bonds_to_the_slab_Å": {"C1–Cu(s)": [1.9], "C1–Al(s)": [2.31], "N2–Al(s)": [1.97]}, "own_bonds_Å": {"C1–N2": 1.19}, "bader_charge_e": -0.89, "bader_charges_e": {"C1": 0.63, "N2": -1.52}, "work_function_eV": {"clean": 4.6, "with_it": 4.73}, "d_band_centre_of_the_bonded_atoms_when_clean_eV": -3.3, "largest_move_of_a_slab_atom_Å": 0.73, "poses_and_their_eV_above_it_on_the_structures_mesh": [["C to 1 Al and 1 Cu; N to 1 Al", 0.0], ["C to 1 Al and 1 Cu", 0.16], ["C to 1 Al and 1 Cu; N to 1 Al", 0.21], ["N to 1 Al and 1 Cu", 0.3]], "structure_Å": "C1 0.00 0.00 1.25; N2 -0.36 1.03 1.72; Cu(s) 0.44 -1.14 -0.21; Al(s) -0.79 1.73 -0.06"}, "run_times": ["a search for a fragment's poses with the learned potential PET-MAD (74 atoms): 120 s on 16 vCPUs (AMD EPYC).", "relaxations with a learned potential, and not DFT (74 atoms): 10 s on one shared H100.", "rev-vdW-DF2 relaxation of a slab, 6 runs (72 to 74 atoms): 50 to 221 s each on 16 vCPUs (AMD EPYC, Intel Xeon).", "rev-vdW-DF2 single point on a slab, with a search for lower electronic states, 3 runs (72 to 74 atoms): 18 to 457 s each on 16 vCPUs (AMD EPYC, Intel Xeon).", "r²SCAN+rVV10 single point on a slab, with a search for lower electronic states, 2 runs (72 to 74 atoms): 108 to 152 s each on 16 vCPUs (AMD EPYC, Intel Xeon).", "optB88-vdW single point on a slab, with a search for lower electronic states, 2 runs (72 to 74 atoms): 28 to 47 s each on 16 vCPUs (AMD EPYC).", "RPBE single point on a slab, with a search for lower electronic states, 2 runs (72 to 74 atoms): 21 to 31 s each on 16 vCPUs (AMD EPYC).", "rev-vdW-DF2 force constants of an adsorbate by finite differences in the DFT code (74 atoms): 130 s on 16 vCPUs (AMD EPYC)."]}